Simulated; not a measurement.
{"material": "YCu₅ on diamond(111)", "family": "contacts to diamond", "design": {"semiconductor": "diamond", "face": "(111)", "contact": "YCu5", "termination": null}, "name": "YCu₅ on diamond(111)", "semiconductor": "diamond", "semiconductor_face": "(111)", "contact": "YCu5", "contact_structure": "relaxed from COD 2106139", "contact_space_group": "P6/mmm", "spin": "none, so any magnetic order is left out", "terminating_element": null, "segregated_element": null, "method": "Periodic cells of alternating semiconductor and contact, each with two interfaces and its own orientation of the contact, which takes the strain. The learned potential PET-MAD chose each cell's endings and arrangement. Our DFT code then relaxed all but the semiconductor's middle in r²SCAN (PAW, 480 eV). A barrier joins r²SCAN's Fermi level to the bulk's HSE06 band edges through the electrostatic potential in that middle, with spin–orbit coupling in the valence edge. It and the interface energy are means of the cell's two interfaces. The interface energy is against the bulk semiconductor and the strained contact, whose strain energy is the learned potential's, at the chemical potentials given, which are in the middle of any range that is left free, and against the pure element for any added atoms. That with no reservoir has each cell at the potentials that favour it least, of those that the two crystals allow. A relaxation has settled once its forces are under 0.12 eV/Å and the next step promises under 0.03 eV, or once they are under 0.35 eV/Å and two steps have gained under 0.03 eV.", "check_against_measurements": {"summary": "This method failed its comparison with measurements on such contacts. Against published hole barriers of 38 contacts on bare or terminated diamond, it was 0.62 eV off (root mean square), and 0.31 eV too high on average. The difference between two contacts or terminations was 0.66 eV off, which ties with the 0.67 eV of predicting none. Compounds and interface energies are unchecked. That comparison came before terminated faces were made to keep their order, and a rerun of most of those cases was no better. The calculated gap is 5.30 eV, against a measured 5.47 (as quoted by Baumann and Nemanich, Journal of Applied Physics 83, 2072, 1998). So these values are this method's, and aren't known to be a real contact's.", "properties": {}}, "notes": ["with one cell, the barrier is that of the arrangement found, and another search could give a different one", "every interface is clean and at 0 K; the search lets the outer 3 to 4 Å of each crystal mix, which for a reactive metal can take up most or all of the contact, as that may be only 11 Å thick", "the search is short and can miss the lowest arrangement, and the barriers have no image lowering or band bending", "the k-mesh is shifted to leave out the zone's centre, so states at a band's very edge aren't sampled; a negative barrier means that the Fermi level lies in the band, and its size is rough", "VASP supplied the band edges' small steps from the k-mesh to the true extrema, and the spin–orbit shift"], "electron_barrier_eV": 3.99, "hole_barrier_eV": 1.31, "hse06_band_gap_eV": 5.3, "interface_energy_J_per_m2": 2.89, "interface_energy_with_no_reservoir_J_per_m2": 3.02, "values_are": "means over the cells", "cells_without_a_result": 0, "barrier_standard_error_eV": 0.14, "barrier_standard_error_is": "from the 0.14 eV by which such a contact's cells usually scatter", "chemical_potentials_against_the_elements_eV": {"C": 0.0, "Y": -0.6, "Cu": -0.12}, "cells": [{"contact_face": "(0001)", "contact_strains_percent": [0.8, 0.8], "area_angstrom2": 22.0, "formula": "C72Cu17Y4", "electron_barrier_eV": 3.99, "hole_barrier_eV": 1.31, "interface_energy_J_per_m2": 2.89, "rough_electron_barriers_at_the_semiconductors_upper_and_lower_faces_from_the_field_in_its_middle_eV": [4.08, 3.89], "k_mesh": [6, 6, 1], "largest_force_eV_per_angstrom": 0.323, "relaxation_settled": true, "thickest_mixed_layer_angstrom": 0.0, "contact_atoms": 21, "contact_atoms_over_3.6_angstrom_from_the_semiconductors": 15, "structure_from_the_learned_potential": {"lattice_angstrom": [[5.035, 0.0, 0.0], [-2.518, 4.361, 0.0], [2.492, -0.05, 32.869]], "species": ["Cu", "Cu", "Cu", "Cu", "Y", "Cu", "C", "C", "C", "C", "C", "C", "C", "C", "C", "C", "C", "C", "C", "C", "C", "C", "C", "C", "C", "C", "C", "C", "C", "C", "C", "C", "C", "C", "C", "C", "C", "C", "C", "C", "C", "C", "C", "C", "C", "C", "C", "C", "C", "C", "C", "C", "C", "C", "C", "C", "C", "C", "C", "C", "C", "C", "C", "C", "C", "C", "C", "C", "C", "C", "C", "C", "C", "C", "C", "C", "C", "C", "Cu", "Cu", "Y", "Cu", "Cu", "Cu", "Y", "Cu", "Cu", "Cu", "Cu", "Cu", "Y", "Cu", "Cu"], "cartesian_positions_angstrom": [[3.753, 2.179, -12.394], [1.285, 2.179, -12.394], [2.517, 0.042, -12.391], [-0.0, 2.92, -10.486], [0.001, 0.011, -10.429], [2.52, 1.465, -10.206], [-0.0, 2.909, -8.488], [2.52, 2.887, -8.464], [1.278, 0.737, -8.463], [3.77, 0.726, -8.46], [-1.253, 3.632, -8.008], [1.253, 3.621, -8.007], [0.004, 1.461, -8.01], [2.525, 1.446, -7.959], [-1.263, 3.635, -6.413], [1.258, 3.632, -6.412], [-0.001, 1.453, -6.414], [2.514, 1.45, -6.395], [-0.005, -0.001, -5.911], [-0.004, 4.355, -5.899], [1.257, 2.18, -5.898], [3.774, 2.182, -5.902], [-0.002, 4.361, -4.356], [1.257, 2.181, -4.358], [-0.006, -0.003, -4.363], [-1.26, 2.179, -4.357], [1.257, 0.724, -3.854], [-0.0, 2.907, -3.84], [3.776, 0.726, -3.844], [2.517, 2.908, -3.85], [1.259, 0.727, -2.313], [0.0, 2.907, -2.313], [3.777, 0.727, -2.313], [2.518, 2.907, -2.313], [2.518, 1.454, -1.799], [1.259, 3.634, -1.799], [0.0, 1.454, -1.799], [-1.259, 3.634, -1.799], [2.518, 1.454, -0.257], [1.259, 3.634, -0.257], [0.0, 1.454, -0.257], [-1.259, 3.634, -0.257], [-1.259, 2.18, 0.257], [-2.518, 4.361, 0.257], [1.259, 2.18, 0.257], [0.0, 4.361, 0.257], [-1.259, 2.18, 1.799], [-2.518, 4.361, 1.799], [1.259, 2.18, 1.799], [0.0, 4.361, 1.799], [0.0, 2.907, 2.313], [1.259, 0.727, 2.313], [2.518, 2.907, 2.313], [3.777, 0.727, 2.313], [0.0, 2.905, 3.846], [1.26, 0.726, 3.855], [2.52, 2.905, 3.848], [3.778, 0.726, 3.843], [-1.259, 3.631, 4.362], [2.52, 1.451, 4.362], [-0.001, 1.451, 4.361], [1.261, 3.633, 4.365], [-1.258, 3.628, 5.907], [0.001, 1.452, 5.907], [2.52, 1.454, 5.908], [1.262, 3.628, 5.91], [3.776, 2.18, 6.412], [1.263, 2.181, 6.411], [2.518, 4.354, 6.409], [2.522, -0.006, 6.411], [2.521, 4.355, 7.982], [3.774, 2.181, 7.977], [1.262, 2.175, 7.98], [0.002, 4.356, 8.008], [0.001, 2.885, 8.464], [1.246, 0.73, 8.463], [3.795, 0.736, 8.46], [2.521, 2.905, 8.474], [-0.025, 1.419, 10.25], [2.504, 2.887, 10.488], [-0.017, 4.335, 10.491], [1.216, 2.137, 12.422], [3.776, 2.139, 12.428], [2.494, 4.352, 12.432], [-0.022, 4.326, 14.519], [2.494, 2.872, 14.41], [-0.022, 1.422, 14.459], [3.746, 2.149, 16.453], [2.494, 4.314, 16.452], [1.245, 2.149, 16.453], [-0.022, 4.326, 18.405], [2.494, 2.873, 18.496], [-0.023, 1.418, 18.44]]}, "structure_relaxed_in_r2scan": {"lattice_angstrom": [[5.035, 0.0, 0.0], [-2.518, 4.361, 0.0], [2.512, -0.047, 32.856]], "species": ["Cu", "Cu", "Cu", "Cu", "Y", "Cu", "C", "C", "C", "C", "C", "C", "C", "C", "C", "C", "C", "C", "C", "C", "C", "C", "C", "C", "C", "C", "C", "C", "C", "C", "C", "C", "C", "C", "C", "C", "C", "C", "C", "C", "C", "C", "C", "C", "C", "C", "C", "C", "C", "C", "C", "C", "C", "C", "C", "C", "C", "C", "C", "C", "C", "C", "C", "C", "C", "C", "C", "C", "C", "C", "C", "C", "C", "C", "C", "C", "C", "C", "Cu", "Cu", "Y", "Cu", "Cu", "Cu", "Y", "Cu", "Cu", "Cu", "Cu", "Cu", "Y", "Cu", "Cu"], "cartesian_positions_angstrom": [[3.73, 2.189, -12.394], [1.26, 2.188, -12.4], [2.494, 0.048, -12.394], [-0.015, 2.923, -10.477], [-0.024, 0.02, -10.459], [2.489, 1.477, -10.249], [-0.016, 2.918, -8.484], [2.506, 2.902, -8.461], [1.258, 0.744, -8.46], [3.752, 0.743, -8.454], [-1.267, 3.642, -8.019], [1.24, 3.64, -8.023], [-0.015, 1.47, -8.02], [2.506, 1.464, -7.973], [-1.27, 3.638, -6.423], [1.251, 3.634, -6.425], [-0.008, 1.455, -6.424], [2.51, 1.454, -6.407], [-0.01, 0.002, -5.923], [-0.006, 4.36, -5.919], [1.25, 2.181, -5.917], [3.77, 2.184, -5.92], [-0.006, 4.36, -4.365], [1.25, 2.183, -4.364], [-0.005, 0.005, -4.366], [-1.267, 2.184, -4.367], [1.253, 0.73, -3.858], [-0.01, 2.908, -3.86], [3.769, 0.73, -3.862], [2.509, 2.911, -3.859], [1.259, 0.727, -2.313], [0.0, 2.907, -2.313], [3.777, 0.727, -2.313], [2.518, 2.907, -2.313], [2.518, 1.454, -1.799], [1.259, 3.634, -1.799], [0.0, 1.454, -1.799], [-1.259, 3.634, -1.799], [2.518, 1.454, -0.257], [1.259, 3.634, -0.257], [0.0, 1.454, -0.257], [-1.259, 3.634, -0.257], [-1.259, 2.18, 0.257], [-2.518, 4.361, 0.257], [1.259, 2.18, 0.257], [0.0, 4.361, 0.257], [-1.259, 2.18, 1.799], [-2.518, 4.361, 1.799], [1.259, 2.18, 1.799], [0.0, 4.361, 1.799], [0.0, 2.907, 2.313], [1.259, 0.727, 2.313], [2.518, 2.907, 2.313], [3.777, 0.727, 2.313], [-0.005, 2.907, 3.857], [1.253, 0.726, 3.855], [2.511, 2.906, 3.869], [3.77, 0.725, 3.858], [-1.259, 3.636, 4.37], [2.512, 1.447, 4.369], [-0.006, 1.453, 4.369], [1.248, 3.636, 4.369], [-1.266, 3.633, 5.926], [-0.005, 1.452, 5.914], [2.512, 1.454, 5.925], [1.254, 3.632, 5.924], [3.772, 2.179, 6.419], [1.254, 2.179, 6.418], [2.511, 4.359, 6.42], [2.512, -0.0, 6.432], [2.521, 4.352, 7.992], [3.774, 2.184, 7.992], [1.269, 2.184, 7.992], [0.002, 4.36, 8.05], [0.006, 2.882, 8.463], [1.241, 0.739, 8.462], [3.801, 0.736, 8.466], [2.521, 2.906, 8.468], [-0.034, 1.447, 10.257], [2.505, 2.893, 10.461], [-0.024, 4.352, 10.533], [1.213, 2.156, 12.4], [3.77, 2.154, 12.409], [2.49, 4.368, 12.405], [-0.026, 4.338, 14.48], [2.488, 2.887, 14.386], [-0.023, 1.431, 14.443], [3.74, 2.162, 16.435], [2.495, 4.322, 16.434], [1.247, 2.16, 16.435], [-0.026, 4.335, 18.43], [2.488, 2.884, 18.484], [-0.024, 1.426, 18.419]]}}], "notes_on_the_results": {"notes": ["the search could add or remove atoms at the chemical potentials given, as if from a reservoir, and the interface energy includes what that gained; had the two crystals been their only source, with pure elements left over, the same cells would give 3.02 J/m², or less if those elements reacted in turn"]}, "run_times": ["structure search with the learned potential PET-MAD (93 atoms): 582 s on 16 vCPUs (AMD EPYC).", "r²SCAN relaxation in our DFT code (93 atoms): 125 s on 16 vCPUs (AMD EPYC).", "r²SCAN single point in our DFT code (93 atoms): 213 s on 16 vCPUs (Intel Xeon)."]}